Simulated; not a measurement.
{"material": "amorphous Ta₅₉Zr₄₁ oxide", "family": "amorphous high-κ oxides", "design": {"base": "Ta", "second": "Zr", "second_percent": 41, "third": null, "third_percent": 0, "fourth": null, "fourth_percent": 0, "nitrogen": 0}, "nominal_atomic_percent": {"O": 69.65, "Ta": 17.91, "Zr": 12.44}, "method": "One cell of this glass, which learned potentials quenched from the melt and DFT then relaxed. One cell's values scatter about the glass's. Springs kept the hot anions from pairing. So fast a quench leaves more disorder than a real glass has, and the composition may really crystallise or unmix. VASP then calculated the cells in r²SCAN+rVV10 at one k-point, without spin. A cell counts as relaxed if no force is over 0.15 eV/Å. A learned potential proposes how the ions follow a strain or a field, and directions in which it slides are pinned. That can leave one cell's modulus a fifth too high. The moduli are Voigt's averages, an upper bound. Neighbours are counted within 1.32 times the cation's usual distance to its three nearest anions, and their means are over the cations. The mean bond length averages each kind of bond's median. The formation energy is from the elements' crystals and molecules, whose runs had their own cutoff and k-meshes, with no correction. The electrons' responses are plain r²SCAN's. The spectrum is of independent electrons on a finer mesh, with the empty bands raised by HSE06's shift. Tauc's line is fitted where α is 30,000 to 200,000 per cm, and no gap is given where it ends well below the cells' lowest transitions. The index is at 633 nm, from ε∞ in a finite field, with that spectrum's dispersion.", "check_against_measurements": {"summary": "Against measurements on dense films and bulk glasses of oxides and oxynitrides, this method's mean error, and its root-mean-square error in a change, were: density 1% low and 5% (45 cases); Young's modulus 18% low and 21% (29 cases); index 1% high and 3% (34 cases); dielectric constant κ 3% low and 37% (76 cases); Tauc gap 13% low and 23% (31 cases, and 1 with no value). Over amorphous materials of all sorts, they were 1% high and 2% for 50 bond lengths, and 1% high and 13% for 53 coordination numbers. No formation energy or thermal conductivity was compared.", "properties": {"density": {"bar": "met", "least_change_taken_as_resolved": "12%"}, "Young's modulus": {"bar": "missed, with an error in a change of 21% (23% among films), against a bar of 11% and 64% for predicting no change", "least_change_taken_as_resolved": "26%"}, "refractive index": {"bar": "missed, with an error in a change of 4.1% among films, against a bar of 3.5% and 19% for predicting no change", "least_change_taken_as_resolved": "7%"}, "dielectric constant κ": {"bar": "missed, with an error in a change of 37% (45% among films), against a bar of 15% and 90% for predicting no change", "least_change_taken_as_resolved": "57%"}, "Tauc gap": {"bar": "missed, with an error in a change of 23%, against a bar of 9% and 39% for predicting no change", "least_change_taken_as_resolved": "26%"}, "mean bond length": {"bar": "missed, with an error in a change of 2.7% among films, against a bar of 2% and 22% for predicting no change", "least_change_taken_as_resolved": "4%"}, "mean coordination number": {"bar": "missed, with an error in a change of 13% (15% among films), against a bar of 10% and 69% for predicting no change", "least_change_taken_as_resolved": "17%"}}}, "known_limit": "In the comparison with measurements, five of nine films with much La or Zr had a calculated κ of 1.6 to 1.8 times the measured one, though two of LaLuO₃ had a third too little. So a rise in κ that comes from adding either may not be real.", "atoms_in_the_cell": {"O": 71, "Ta": 18, "Zr": 13}, "density_g_per_cm3": 6.973, "youngs_modulus_gpa": 105.618, "mean_coordination": 6.065, "mean_bond_length_angstrom": 2.049, "formation_energy_ev_per_atom": -3.252, "bulk_modulus_gpa": 96.547, "shear_modulus_gpa": 40.077, "failures": [], "structure_from_the_learned_potential": {"cubic_cell_side_angstrom": 11.085, "positions_angstrom": {"O": [[4.943, 4.926, 10.634], [6.294, 0.574, 6.34], [7.576, 4.341, 1.701], [10.182, 3.893, 10.199], [0.677, 4.098, 4.043], [10.071, 4.398, 1.658], [8.585, 9.97, 8.432], [5.325, 5.891, 8.172], [9.712, 10.058, 0.595], [3.776, 9.733, 5.222], [4.965, 3.906, 6.893], [1.964, 8.918, 9.932], [4.406, 9.775, 8.188], [7.147, 3.091, 10.039], [7.024, 9.508, 3.155], [1.439, 9.292, 7.506], [4.616, 5.419, 4.449], [4.7, 3.951, 2.099], [6.712, 8.304, 9.3], [7.168, 0.85, 3.892], [10.246, 8.353, 9.763], [6.753, 3.371, 4.77], [0.81, 8.284, 0.973], [8.794, 7.64, 4.724], [10.998, 9.177, 5.061], [9.175, 1.385, 10.153], [4.605, 10.637, 2.772], [0.391, 1.433, 3.789], [1.935, 7.716, 3.801], [2.235, 10.728, 3.235], [5.823, 7.448, 0.619], [2.47, 2.187, 2.642], [1.146, 6.199, 10.197], [9.735, 1.821, 1.734], [4.21, 1.238, 4.737], [10.996, 1.71, 7.883], [2.07, 2.729, 5.837], [3.773, 7.382, 9.753], [6.967, 6.491, 2.988], [3.959, 2.125, 0.381], [1.457, 0.046, 0.516], [0.06, 10.67, 9.153], [4.997, 2.654, 8.92], [6.497, 9.175, 5.841], [0.455, 6.32, 5.711], [3.661, 7.414, 6.872], [2.751, 5.026, 6.54], [6.576, 6.462, 5.737], [7.176, 1.527, 1.001], [9.626, 10.505, 3.357], [2.825, 3.87, 9.72], [8.774, 5.117, 4.14], [9.314, 1.5, 5.14], [4.771, 10.795, 0.28], [4.976, 8.191, 3.489], [6.516, 0.279, 9.139], [3.377, 8.703, 1.432], [9.382, 7.2, 7.257], [8.637, 7.083, 0.893], [8.188, 1.813, 7.423], [2.657, 1.199, 8.113], [10.126, 4.241, 6.351], [7.238, 5.62, 9.735], [1.086, 4.03, 8.016], [10.471, 6.817, 2.797], [2.925, 5.875, 1.073], [1.468, 3.653, 0.653], [1.383, 0.219, 5.692], [10.208, 10.711, 6.768], [7.588, 4.353, 7.297], [7.293, 9.881, 0.658]], "Ta": [[7.501, 1.849, 5.534], [4.512, 5.713, 6.279], [3.59, 4.09, 0.581], [3.091, 8.54, 8.249], [0.344, 9.777, 10.925], [10.546, 0.088, 4.792], [1.137, 0.311, 7.604], [6.322, 4.147, 8.624], [2.43, 1.43, 4.418], [9.339, 0.815, 8.453], [8.872, 5.748, 2.328], [7.001, 7.867, 4.407], [3.25, 9.076, 3.609], [0.141, 7.512, 4.323], [2.369, 7.481, 0.249], [5.731, 6.678, 10.006], [0.861, 4.398, 9.906], [0.821, 4.388, 5.929]], "Zr": [[5.565, 9.22, 1.535], [3.216, 0.477, 1.398], [8.628, 5.664, 6.123], [8.426, 8.526, 10.714], [8.711, 3.055, 0.387], [6.11, 4.604, 3.298], [8.322, 0.107, 1.968], [5.79, 1.451, 10.527], [0.342, 2.989, 2.367], [5.626, 10.691, 4.623], [10.276, 8.817, 7.785], [3.215, 3.186, 7.827], [6.475, 9.898, 7.915]]}}, "structure_relaxed_by_dft": {"cubic_cell_side_angstrom": 10.993, "positions_angstrom": {"O": [[4.934, 4.824, 10.679], [6.207, 0.798, 6.286], [7.47, 4.381, 1.593], [10.044, 3.883, 10.046], [0.689, 4.103, 3.972], [9.982, 4.386, 1.581], [8.543, 9.818, 8.473], [5.196, 5.623, 8.124], [9.642, 9.927, 0.646], [3.793, 9.709, 5.256], [4.89, 3.79, 6.658], [2.027, 8.848, 9.905], [4.384, 9.723, 8.179], [7.113, 2.995, 9.876], [6.991, 9.473, 3.132], [1.468, 9.2, 7.467], [4.544, 5.465, 4.306], [4.59, 3.755, 2.115], [6.633, 8.139, 9.172], [7.178, 0.94, 3.894], [10.25, 8.258, 9.681], [6.673, 3.399, 4.512], [0.846, 8.169, 1.02], [8.759, 7.61, 4.711], [10.841, 9.117, 5.211], [9.125, 1.304, 10.229], [4.581, 10.527, 2.77], [0.354, 1.448, 3.791], [1.845, 7.736, 3.879], [2.215, 10.645, 3.251], [5.749, 7.333, 0.598], [2.398, 2.162, 2.57], [1.152, 6.168, 10.126], [9.599, 1.828, 1.786], [4.184, 1.32, 4.621], [10.939, 1.72, 7.941], [2.026, 2.705, 5.815], [3.785, 7.235, 9.68], [6.993, 6.52, 2.94], [3.87, 2.035, 0.313], [1.395, 0.058, 0.539], [0.075, 10.559, 9.111], [4.955, 2.632, 8.799], [6.523, 9.23, 5.806], [0.257, 6.273, 5.651], [3.764, 7.362, 6.828], [2.687, 5.07, 6.382], [6.52, 6.439, 5.715], [7.055, 1.537, 1.016], [9.548, 10.398, 3.386], [2.811, 3.873, 9.642], [8.812, 5.124, 4.063], [9.229, 1.55, 5.204], [4.723, 10.644, 0.263], [4.982, 8.098, 3.537], [6.509, 0.249, 9.078], [3.364, 8.627, 1.485], [9.224, 7.131, 7.262], [8.534, 6.977, 0.703], [8.127, 1.763, 7.505], [2.685, 1.209, 8.088], [10.04, 4.137, 6.329], [7.218, 5.443, 9.441], [1.108, 4.048, 7.923], [10.33, 6.928, 2.671], [2.883, 5.778, 1.165], [1.408, 3.598, 0.609], [1.355, 0.231, 5.679], [10.097, 10.672, 6.802], [7.49, 4.029, 6.874], [7.23, 9.805, 0.62]], "Ta": [[7.454, 2.063, 5.607], [4.5, 5.652, 6.143], [3.488, 3.979, 0.611], [3.11, 8.447, 8.216], [0.346, 9.631, 10.871], [10.422, 0.123, 4.827], [1.16, 0.318, 7.6], [6.336, 3.974, 8.38], [2.388, 1.419, 4.359], [9.293, 0.778, 8.507], [8.818, 5.773, 2.221], [6.935, 7.86, 4.388], [3.258, 9.005, 3.673], [0.007, 7.519, 4.296], [2.403, 7.38, 0.294], [5.698, 6.46, 9.932], [0.825, 4.379, 9.806], [0.819, 4.358, 5.853]], "Zr": [[5.537, 9.107, 1.521], [3.169, 0.412, 1.379], [8.641, 5.615, 6.007], [8.36, 8.508, 10.516], [8.605, 3.051, 0.366], [6.014, 4.61, 3.138], [8.245, 0.135, 1.985], [5.722, 1.409, 10.438], [0.299, 2.957, 2.338], [5.651, 10.78, 4.57], [10.24, 8.722, 7.679], [3.183, 3.192, 7.738], [6.432, 9.755, 7.874]]}}, "run_times": ["melt and quench on the learned potential PET-MAD-S 1.6 (with VASP's single points, to correct its pressure), 6 runs (99 to 102 atoms): 4,902 to 6,253 s each on 4 vCPUs (AMD EPYC, Intel Xeon).", "r²SCAN+rVV10 relaxation in VASP, 6 runs (99 to 102 atoms): 491 to 1,187 s each on 16 vCPUs (AMD EPYC).", "r²SCAN response to a field in VASP, 4 runs (99 to 102 atoms): 1,424 to 2,882 s each on 16 vCPUs (AMD EPYC).", "r²SCAN+rVV10 force constants in VASP, 4 runs (99 to 102 atoms): 530 to 809 s each on 16 vCPUs (AMD EPYC).", "r²SCAN+rVV10 elastic constants in VASP, 5 runs (99 to 102 atoms): 790 to 1,266 s each on 16 vCPUs (AMD EPYC).", "HSE06 levels in VASP, 4 runs (99 to 102 atoms): 259 to 367 s each on 16 vCPUs (AMD EPYC).", "r²SCAN optical spectrum in VASP, 4 runs (99 to 102 atoms): 481 to 1,078 s each on 16 vCPUs (AMD EPYC, Intel Xeon).", "r²SCAN+rVV10 elastic constants in VASP, with no result: 1,421 s on 16 vCPUs (AMD EPYC)."]}